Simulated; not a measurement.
{"material": "SrTiO₃/LaAlO₃ on NdGaO₃(001)", "family": "junctions of perovskite oxides", "design": {"substrate": "NdGaO3", "face": "001", "first": "SrTiO3", "second": "LaAlO3"}, "junction": "SrTiO₃/LaAlO₃ on NdGaO₃(001)", "structure": "perovskite", "substrate": "NdGaO₃", "face": "(001)", "method": {"program": "dft", "version": "0.2.0 for most permittivities and relaxations of superlattices", "settings": "PAW at 520 eV. Each layer is relaxed in r²SCAN as a strained bulk crystal. Its band edges are those of a dielectric-dependent hybrid, which is PBE0 with its share of exact exchange set once to the inverse of the layer's electronic permittivity in r²SCAN. r²SCAN adds the shifts from a finer k-mesh and from spin–orbit coupling. The potentials at the atoms of an r²SCAN superlattice line up the two layers, whose middles are held while the interfaces relax, and the barriers are the mean of its two interfaces'."}, "check_against_measurements": {"summary": "The barrier for holes was compared with five measured junctions (Schafranek et al., 2011; Treske et al., 2015; Baniecki et al., 2017; Kim et al., 2019; Hoffmann et al., 2026), which are too few for a verdict. Two of the five are photoemission values that their authors think 0.3 and 0.4 eV too small, and two more junctions were left out since laboratories disagree. Its mean error was 0.58 eV in a value, more than the measured values' mean size of 0.34 eV, and 0.43 eV in a change between two junctions, which beats predicting no change (0.73 eV) only through one of the five. Two barriers calculated as 1.1 eV were measured as 0.16 and 0.30 eV, and one calculated as −0.54 eV as 0.15 eV. HSE06, which hadn't been chosen beforehand, did better on the same five, with 0.37 eV in a value and 0.16 eV in a change. The barrier for electrons did worse than predicting no change, with a mean error of 1.2 eV on six junctions, whose values were derived from valence offsets and gaps, or from tunnelling fits that their authors call underestimates (Kim et al., 2017 and 2019; Cho et al., 2021). Alloys and the gaps are unchecked.", "properties": {"barrier for holes": {"bar": "missed, with too few cases, an error in a change of 0.43 eV, against a bar of 0.35 and 0.73 for predicting no change, and an error in a value of 0.58 eV, against a bar of 0.17", "least_change_taken_as_resolved": "0.75 eV"}}, "failed": {"barrier for electrons": "an error in a change of 0.83 eV, against a bar of 0.13 and 0.27 for predicting no change"}}, "warnings": "An alloy is one small ordered cell, the interfaces are undoped, and the atoms don't vibrate. Whether a layer could be grown, or would relax its strain, separate or take another structure, is untested. Each bulk layer keeps a centre of inversion, so a ferroelectric is calculated unpolarised. The superlattice's free planes can polarise. In five junctions with a titanate, barring their moves in the plane changed the r²SCAN line-up by up to 0.05 eV. Relaxed in the DFT code's r²SCAN, eleven alloys' lattice constants lay from 0.1% below to 0.8% above the interpolated ones, so an alloy's strains can be out by that much. Two B cations in equal amounts are in rock-salt order, whose gap may be far from a random alloy's. The layers share an AO plane at one interface and a BO₂ plane at the other, and the barriers are the mean of the two. Those planes leave no charge even where the cations' valences differ, so any electron gas is left out.", "definitions": "The barrier for electrons is the second layer's conduction edge less the first's, and that for holes is the first's valence edge less the second's. Of the four methods, the last is the result, and the only one that the check against measurements speaks of. The substrate only sets the lattice in the plane. Strain is positive under tension, against a lattice that in an alloy is interpolated linearly between calculated ones.", "barriers_from_the_first_layer_into_the_second_eV": {"r²SCAN": {"electrons": 1.787, "holes": -0.186}, "HSE06": {"electrons": 1.527, "holes": -0.107}, "dielectric-dependent hybrid": {"electrons": 1.718, "holes": 0.18}, "that hybrid with spin–orbit coupling": {"electrons": 1.732, "holes": 0.184}}, "calculated_alignment": "straddling (type I)", "layers": [{"material": "SrTiO₃", "is_an_ordered_model_of_an_alloy": false, "strains_along_the_cell_vectors_in_the_plane_percent": [-0.98, -0.98], "principal_strains_in_the_plane_percent": [-0.98, -0.98], "strain_along_the_growth_percent": 0.83, "mean_bonds_A": {"Ti–O": 1.951}, "mean_B_O_B_angles_degrees": {"in the plane": 169.3, "across the plane": 180.0}, "electronic_permittivity_r2scan": 5.64, "share_of_exact_exchange": 0.177, "orbitals_of_the_edges_r2scan": {"valence": {"O 2p": 0.99, "Ti 3d": 0.01}, "conduction": {"O 2p": 0.012, "Ti 3d": 0.988}}, "gap_eV": {"r²SCAN": 2.382, "HSE06": 3.463, "dielectric-dependent hybrid": 3.536, "that hybrid with spin–orbit coupling": 3.52}, "structure_before_relaxing_A": {"symbols": ["O", "O", "O", "O", "O", "O", "O", "O", "O", "O", "O", "O", "Ti", "Ti", "Ti", "Ti", "Sr", "Sr", "Sr", "Sr"], "cell": [[5.47, 0.0, 0.0], [0.0, 5.47, 0.0], [0.0, 0.0, 7.858181]], "positions": [[1.23075, 1.50425, -0.196457], [3.96575, 1.23075, 0.196457], [1.50425, 4.23925, -0.196457], [4.23925, 3.96575, 0.196457], [0.273496, 0.0, 1.964545], [2.461504, 2.735, 1.964545], [1.50425, 1.23075, 4.125548], [4.23925, 1.50425, 3.732633], [1.23075, 3.96575, 4.125548], [3.96575, 4.23925, 3.732633], [-0.273496, 0.0, 5.893636], [3.008496, 2.735, 5.893636], [0.0, 0.0, 0.0], [2.735, 2.735, 0.0], [0.0, 0.0, 3.929091], [2.735, 2.735, 3.929091], [2.735, 0.0, 1.964545], [0.0, 2.735, 1.964545], [2.735, 0.0, 5.893636], [0.0, 2.735, 5.893636]]}, "structure_after_relaxing_A": {"symbols": ["O", "O", "O", "O", "O", "O", "O", "O", "O", "O", "O", "O", "Ti", "Ti", "Ti", "Ti", "Sr", "Sr", "Sr", "Sr"], "cell": [[5.47, 0.0, 0.0], [0.0, 5.47, 0.0], [0.0, -0.000111, 7.876939]], "positions": [[1.240003, 1.494894, 7.876584], [3.975003, 1.239994, 0.000355], [1.494997, 4.229894, 7.876584], [4.229997, 3.974994, 0.000355], [0.000494, -2.8e-05, 1.969235], [2.734506, 2.734972, 1.969235], [1.494997, 1.239939, 3.938825], [4.229997, 1.49495, 3.938114], [1.240003, 3.974939, 3.938825], [3.975003, 4.22995, 3.938114], [5.469506, -8.4e-05, 5.907705], [2.735494, 2.734916, 5.907705], [0.0, 0.0, -0.0], [2.735, 2.735, 0.0], [0.0, -5.6e-05, 3.93847], [2.735, 2.734944, 3.93847], [2.734933, -2.8e-05, 1.969235], [6.7e-05, 2.734972, 1.969235], [2.735067, -8.4e-05, 5.907705], [-6.7e-05, 2.734916, 5.907705]]}}, {"material": "LaAlO₃", "is_an_ordered_model_of_an_alloy": false, "strains_along_the_cell_vectors_in_the_plane_percent": [2.0, 2.0], "principal_strains_in_the_plane_percent": [2.0, 2.0], "strain_along_the_growth_percent": -1.59, "mean_bonds_A": {"Al–O": 1.921}, "mean_B_O_B_angles_degrees": {"in the plane": 170.4, "across the plane": 165.6}, "electronic_permittivity_r2scan": 4.39, "share_of_exact_exchange": 0.228, "orbitals_of_the_edges_r2scan": {"valence": {"O 2p": 0.944, "La 5p": 0.006, "La 5d": 0.045}, "conduction": {"O 2s": 0.054, "O 2p": 0.027, "La 5d": 0.883, "La 4f": 0.034}}, "gap_eV": {"r²SCAN": 3.983, "HSE06": 4.882, "dielectric-dependent hybrid": 5.434, "that hybrid with spin–orbit coupling": 5.436}, "structure_before_relaxing_A": {"symbols": ["O", "O", "O", "O", "O", "O", "O", "O", "O", "O", "O", "O", "Al", "Al", "Al", "Al", "La", "La", "La", "La"], "cell": [[5.47, 0.0, 0.0], [0.0, 5.47, 0.0], [0.0, 0.0, 7.494637]], "positions": [[1.23075, 1.50425, -0.187376], [3.96575, 1.23075, 0.187376], [1.50425, 4.23925, -0.187376], [4.23925, 3.96575, 0.187376], [0.273485, 0.0, 1.873659], [2.461515, 2.735, 1.873659], [1.23075, 1.50425, 3.934695], [3.96575, 1.23075, 3.559942], [1.50425, 4.23925, 3.934695], [4.23925, 3.96575, 3.559942], [-0.273485, 0.0, 5.620978], [3.008485, 2.735, 5.620978], [0.0, 0.0, 0.0], [2.735, 2.735, 0.0], [0.0, 0.0, 3.747319], [2.735, 2.735, 3.747319], [2.735, 0.0, 1.873659], [0.0, 2.735, 1.873659], [2.735, 0.0, 5.620978], [0.0, 2.735, 5.620978]]}, "structure_after_relaxing_A": {"symbols": ["O", "O", "O", "O", "O", "O", "O", "O", "O", "O", "O", "O", "Al", "Al", "Al", "Al", "La", "La", "La", "La"], "cell": [[5.47, 0.0, 0.0], [0.0, 5.47, 0.0], [0.0, 0.0, 7.463048]], "positions": [[1.367182, 1.367829, 7.299823], [4.102182, 1.367171, 0.163225], [1.367818, 4.102829, 7.299823], [4.102818, 4.102171, 0.163225], [0.235842, 4.9e-05, 1.865762], [2.499158, 2.735049, 1.865762], [1.367182, 1.367829, 3.894749], [4.102182, 1.367171, 3.568299], [1.367818, 4.102829, 3.894749], [4.102818, 4.102171, 3.568299], [5.234158, -4.9e-05, 5.597286], [2.970842, 2.734951, 5.597286], [0.0, -0.0, 0.0], [2.735, 2.735, 0.0], [0.0, -0.0, 3.731524], [2.735, 2.735, 3.731524], [2.733372, -0.000215, 1.865762], [0.001628, 2.734785, 1.865762], [2.736628, 0.000215, 5.597286], [-0.001628, 2.735215, 5.597286]]}}], "superlattice": {"thicknesses_A": {"LaAlO₃": 20.5, "SrTiO₃": 25.6}, "atoms_held": [1, 3, 6, 8, 11, 14, 17, 20, 23, 26, 29, 31, 34, 36, 39, 42, 45, 48, 51, 53, 56, 59, 63, 66, 70, 73, 76, 79, 82, 85, 89, 92, 95, 98, 102, 105, 108, 111, 115, 118], "structure_before_relaxing_A": {"symbols": ["O", "O", "O", "O", "O", "O", "O", "O", "O", "O", "O", "O", "O", "O", "O", "O", "O", "O", "O", "O", "O", "O", "O", "O", "O", "O", "O", "O", "O", "O", "O", "O", "O", "Al", "Al", "Al", "Al", "Al", "Al", "Al", "Al", "Al", "Al", "Al", "La", "La", "La", "La", "La", "La", "La", "La", "La", "La", "La", "O", "O", "O", "O", "O", "O", "O", "O", "O", "O", "O", "O", "O", "O", "O", "O", "O", "O", "O", "O", "O", "O", "O", "O", "O", "O", "O", "O", "O", "O", "O", "O", "O", "O", "O", "O", "O", "O", "O", "Ti", "Ti", "Ti", "Ti", "Ti", "Ti", "Ti", "Ti", "Ti", "Ti", "Ti", "Ti", "Ti", "Sr", "Sr", "Sr", "Sr", "Sr", "Sr", "Sr", "Sr", "Sr", "Sr", "Sr", "Sr", "Sr"], "cell": [[5.47, 0.0, 0.0], [0.0, 5.47, 0.0], [0.0, -0.000361, 46.123434]], "positions": [[1.367182, 1.367468, 45.960209], [1.367182, 1.367829, 7.299823], [1.367182, 1.367829, 14.762871], [4.102182, 1.367171, 7.626273], [4.102182, 1.367171, 15.089321], [1.367818, 4.102468, 45.960209], [1.367818, 4.102829, 7.299823], [1.367818, 4.102829, 14.762871], [4.102818, 4.102171, 7.626273], [4.102818, 4.102171, 15.089321], [0.235842, 4.9e-05, 1.865762], [0.235842, 4.9e-05, 9.32881], [0.235842, 4.9e-05, 16.791858], [2.499158, 2.735049, 1.865762], [2.499158, 2.735049, 9.32881], [2.499158, 2.735049, 16.791858], [1.367182, 1.367829, 3.894749], [1.367182, 1.367829, 11.357797], [1.367182, 1.367829, 18.820845], [4.102182, 1.367171, 3.568299], [4.102182, 1.367171, 11.031347], [4.102182, 1.367171, 18.494395], [1.367818, 4.102829, 3.894749], [1.367818, 4.102829, 11.357797], [1.367818, 4.102829, 18.820845], [4.102818, 4.102171, 3.568299], [4.102818, 4.102171, 11.031347], [4.102818, 4.102171, 18.494395], [5.234158, 5.469951, 5.597286], [5.234158, -4.9e-05, 13.060334], [2.970842, 2.734951, 5.597286], [2.970842, 2.734951, 13.060334], [2.970842, 2.734951, 20.523382], [0.0, 0.0, 0.0], [0.0, 0.0, 7.463048], [0.0, 0.0, 14.926096], [2.735, 2.735, 7.463048], [2.735, 2.735, 14.926096], [0.0, 0.0, 3.731524], [0.0, 0.0, 11.194572], [0.0, 0.0, 18.65762], [2.735, 2.735, 3.731524], [2.735, 2.735, 11.194572], [2.735, 2.735, 18.65762], [2.733372, 5.469785, 1.865762], [2.733372, 5.469785, 9.32881], [2.733372, 5.469785, 16.791858], [0.001628, 2.734785, 1.865762], [0.001628, 2.734785, 9.32881], [0.001628, 2.734785, 16.791858], [2.736628, 0.000215, 5.597286], [2.736628, 0.000215, 13.060334], [5.468372, 2.735215, 5.597286], [5.468372, 2.735215, 13.060334], [5.468372, 2.735215, 20.523382], [1.240003, 1.494978, 22.492262], [1.240003, 1.494867, 30.3692], [1.240003, 1.494756, 38.24614], [3.975003, 1.239967, 22.492972], [3.975003, 1.239856, 30.36991], [3.975003, 1.239745, 38.246849], [3.975003, 1.239994, 0.000355], [1.494997, 4.229978, 22.492262], [1.494997, 4.229867, 30.3692], [1.494997, 4.229756, 38.24614], [4.229997, 3.974967, 22.492972], [4.229997, 3.974856, 30.36991], [4.229997, 3.974745, 38.246849], [4.229997, 3.974994, 0.000355], [0.000494, -5.5e-05, 24.461851], [0.000494, -0.000166, 32.33879], [0.000494, -0.000277, 40.215729], [2.734506, 2.734945, 24.461851], [2.734506, 2.734834, 32.33879], [2.734506, 2.734723, 40.215729], [1.494997, 1.239912, 26.431442], [1.494997, 1.239801, 34.30838], [1.494997, 1.23969, 42.18532], [4.229997, 1.494923, 26.430731], [4.229997, 1.494812, 34.30767], [4.229997, 1.494701, 42.184608], [1.240003, 3.974912, 26.431442], [1.240003, 3.974801, 34.30838], [1.240003, 3.97469, 42.18532], [3.975003, 4.229923, 26.430731], [3.975003, 4.229812, 34.30767], [3.975003, 4.229701, 42.184608], [5.469506, -0.0, 20.523382], [5.469506, -0.000111, 28.400322], [5.469506, -0.000222, 36.277261], [5.469506, -0.000333, 44.1542], [2.735494, 2.734889, 28.400322], [2.735494, 2.734778, 36.277261], [2.735494, 2.734667, 44.1542], [0.0, -2.7e-05, 22.492616], [0.0, -0.000138, 30.369556], [0.0, -0.000249, 38.246494], [2.735, 2.734973, 22.492616], [2.735, 2.734862, 30.369556], [2.735, 2.734751, 38.246494], [2.735, 2.735, -0.0], [0.0, -8.3e-05, 26.431087], [0.0, -0.000194, 34.308026], [0.0, -0.000305, 42.184964], [2.735, 2.734917, 26.431087], [2.735, 2.734806, 34.308026], [2.735, 2.734695, 42.184964], [2.734933, -5.5e-05, 24.461851], [2.734933, -0.000166, 32.33879], [2.734933, -0.000277, 40.215729], [6.7e-05, 2.734945, 24.461851], [6.7e-05, 2.734834, 32.33879], [6.7e-05, 2.734723, 40.215729], [2.735067, -0.0, 20.523382], [2.735067, -0.000111, 28.400322], [2.735067, -0.000222, 36.277261], [2.735067, -0.000333, 44.1542], [5.469933, 2.734889, 28.400322], [5.469933, 2.734778, 36.277261], [5.469933, 2.734667, 44.1542]]}, "structure_after_relaxing_A": {"symbols": ["O", "O", "O", "O", "O", "O", "O", "O", "O", "O", "O", "O", "O", "O", "O", "O", "O", "O", "O", "O", "O", "O", "O", "O", "O", "O", "O", "O", "O", "O", "O", "O", "O", "Al", "Al", "Al", "Al", "Al", "Al", "Al", "Al", "Al", "Al", "Al", "La", "La", "La", "La", "La", "La", "La", "La", "La", "La", "La", "O", "O", "O", "O", "O", "O", "O", "O", "O", "O", "O", "O", "O", "O", "O", "O", "O", "O", "O", "O", "O", "O", "O", "O", "O", "O", "O", "O", "O", "O", "O", "O", "O", "O", "O", "O", "O", "O", "O", "Ti", "Ti", "Ti", "Ti", "Ti", "Ti", "Ti", "Ti", "Ti", "Ti", "Ti", "Ti", "Ti", "Sr", "Sr", "Sr", "Sr", "Sr", "Sr", "Sr", "Sr", "Sr", "Sr", "Sr", "Sr", "Sr"], "cell": [[5.47, 0.0, 0.0], [0.0, 5.47, 0.0], [0.0, -0.000361, 46.123434]], "positions": [[1.339455, 1.367769, 46.016172], [1.367182, 1.367829, 7.299823], [1.356087, 1.37899, 14.769354], [4.102182, 1.367171, 7.626273], [4.088912, 1.356541, 15.077492], [1.376465, 4.1323, 46.015106], [1.367818, 4.102829, 7.299823], [1.375466, 4.113026, 14.771823], [4.102818, 4.102171, 7.626273], [4.107982, 4.09745, 15.076677], [0.210882, -0.004305, 1.859851], [0.235842, 4.9e-05, 9.32881], [0.202907, 0.002847, 16.786189], [2.530989, 2.732367, 1.890948], [2.499158, 2.735049, 9.32881], [2.535004, 2.734969, 16.785887], [1.384162, 1.349546, 3.885356], [1.367182, 1.367829, 11.357797], [1.364003, 1.36912, 18.766053], [4.117121, 1.382453, 3.573091], [4.102182, 1.367171, 11.031347], [4.137735, 1.411272, 18.549385], [1.352326, 4.083983, 3.885888], [1.367818, 4.102829, 11.357797], [1.311548, 4.055537, 18.769096], [4.086137, 4.115225, 3.573378], [4.102818, 4.102171, 11.031347], [4.08291, 4.120738, 18.534349], [5.237227, 5.470322, 5.595711], [5.234158, -4.9e-05, 13.060334], [2.967338, 2.735267, 5.601995], [2.970842, 2.734951, 13.060334], [2.877956, 2.739403, 20.55284], [0.008325, -0.000892, -0.04475], [0.0, -0.0, 7.463048], [-0.007397, 0.001901, 14.924437], [2.735, 2.735, 7.463048], [2.740881, 2.736815, 14.924643], [-0.004493, -0.001461, 3.726832], [0.0, 0.0, 11.194572], [0.009533, 0.004885, 18.646586], [2.740278, 2.733571, 3.751765], [2.735, 2.735, 11.194572], [2.716061, 2.738665, 18.646554], [2.727494, 5.471692, 1.851566], [2.733372, 5.469785, 9.32881], [2.73231, 5.475755, 16.807775], [-0.001037, 2.736733, 1.852354], [0.001628, 2.734785, 9.32881], [0.006766, 2.740326, 16.786829], [2.736984, -0.004139, 5.59865], [2.736628, 0.000215, 13.060334], [5.470735, 2.73096, 5.598801], [5.468372, 2.735215, 13.060334], [5.455391, 2.747559, 20.447286], [1.175413, 1.557016, 22.38819], [1.240003, 1.494867, 30.3692], [1.239223, 1.502795, 38.23051], [3.93107, 1.194702, 22.558582], [3.975003, 1.239856, 30.36991], [3.972665, 1.245957, 38.265575], [4.105374, 1.333703, 0.125585], [1.525277, 4.257563, 22.433047], [1.494997, 4.229867, 30.3692], [1.500738, 4.232181, 38.229703], [4.293442, 3.908099, 22.537249], [4.229997, 3.974856, 30.36991], [4.225629, 3.974941, 38.264822], [4.140331, 4.097831, 0.123853], [0.06209, 0.007487, 24.458697], [0.000494, -0.000166, 32.33879], [0.048861, -0.002743, 40.210353], [2.674853, 2.730553, 24.457874], [2.734506, 2.734834, 32.33879], [2.681446, 2.734146, 40.220618], [1.490947, 1.239688, 26.456944], [1.494997, 1.239801, 34.30838], [1.465564, 1.269819, 42.244143], [4.219616, 1.479498, 26.409817], [4.229997, 1.494812, 34.30767], [4.202801, 1.471536, 42.128285], [1.245718, 3.975357, 26.455038], [1.240003, 3.974801, 34.30838], [1.267017, 4.000894, 42.246015], [3.985314, 4.214621, 26.400767], [3.975003, 4.229812, 34.30767], [3.994944, 4.205892, 42.129934], [5.34911, -0.011178, 20.554593], [5.453913, -0.002282, 28.398507], [5.469506, -0.000222, 36.277261], [5.357711, -0.000831, 44.16597], [2.750939, 2.736022, 28.398577], [2.735494, 2.734778, 36.277261], [2.854317, 2.732228, 44.144912], [-0.017071, 0.001195, 22.475368], [0.0, -0.000138, 30.369556], [0.004801, 0.001125, 38.276099], [2.739396, 2.738552, 22.478458], [2.735, 2.734862, 30.369556], [2.729442, 2.736362, 38.225138], [2.709469, 2.734443, -0.089027], [0.004762, -0.006687, 26.429264], [0.0, -0.000194, 34.308026], [-0.010376, 0.001353, 42.251025], [2.730541, 2.727155, 26.430867], [2.735, 2.734806, 34.308026], [2.740135, 2.736617, 42.139136], [2.730619, -0.013006, 24.483622], [2.734933, -0.000166, 32.33879], [2.732957, 0.005423, 40.217274], [0.002378, 2.722543, 24.479189], [6.7e-05, 2.734834, 32.33879], [9.1e-05, 2.740546, 40.217737], [2.727613, 0.012337, 20.487621], [2.73838, -0.00658, 28.403481], [2.735067, -0.000222, 36.277261], [2.728511, -0.005473, 44.139245], [5.467784, 2.729062, 28.403607], [5.469933, 2.734778, 36.277261], [5.470883, 2.729226, 44.141511]]}}, "run_times": ["r²SCAN relaxation of a strained layer in the DFT code, 4 runs (20 atoms): 17 to 59 s each on 16 vCPUs (AMD EPYC).", "r²SCAN bands and permittivity of a strained layer in the DFT code, 2 runs (20 atoms): 84 to 130 s each on 16 vCPUs (AMD EPYC, Intel Xeon).", "r²SCAN, HSE06, dielectric-dependent hybrid and spin–orbit levels of a strained layer in the DFT code, 2 runs (20 atoms): 85 to 105 s each on 16 vCPUs (AMD EPYC).", "r²SCAN relaxation of the superlattice (120 atoms): 179 s on 16 vCPUs (Intel Xeon)."]}